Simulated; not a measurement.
{"formula": "Ca3In5Br12", "space_group": "P-62m", "property": "Bader charges", "method": {"name": "r²SCAN+rVV10, with Bader's analysis of the density", "program": "our DFT code", "known_error": "In our tests on over 100 crystals, our DFT code's and VASP's mean charges of an element differed by 0.01 e in the median, and by about 0.3 e at most, in perchlorates, where our DFT code's match a calculation with all the electrons."}, "notes": ["Sites are numbered by element in the order of the structure's list, and are given only where an element's atoms differ by 0.05 e or more.", "A Bader charge is not an oxidation state: in a salt it's usually smaller, and in an alloy it also counts how the atoms share the space.", "Our own script averages the atoms' charges, and gives any maximum of the density on a bond between two like atoms of a non-metal or metalloid to those atoms.", "Electrons between the atoms, as in an electride, count as an atom's unless the density has a maximum there."], "caution": "The crystal's structure or ground state is in some doubt; see the notes after the results.", "structure": {"cell": {"a": 13.064, "c": 4.255}, "sites": [["Ca", "3f", 0.3227, 0, 0], ["In", "2d", "1/3", "2/3", 0.5], ["In", "3g", 0.7094, 0, 0.5], ["Br", "3g", 0.1732, 0, 0.5], ["Br", "3g", 0.4689, 0, 0.5], ["Br", "6j", 0.1966, 0.7437, 0]], "relaxed_in": "r²SCAN+rVV10", "starting_structure": "a calculated one from the Alexandria database"}, "values": {"mean_charges_e": {"Ca": 1.55, "In": 0.82, "Br": -0.73}, "charges_of_unlike_sites_e": {"Br1": -0.75, "Br2": -0.77, "Br3": -0.7}, "mean_basin_volumes_Å3": {"Ca": 13.6, "In": 27.5, "Br": 36.8}}, "ground_state": {"method": "r²SCAN+rVV10", "program": "our DFT code", "energy_above_hull_meV_per_atom": 41, "magnetic_order": "none"}, "notes_on_the_results": {"notes": ["The remaining notes are on the crystal's structure and ground state.", "In our runs, under 1% of the halogen-rich crystals that began from a measured structure were metals without moments. So the real crystal may distort, split its valences or take moments, and have a gap, though HSE06 seldom opened one in such a metal's own structure."]}, "run_times": {"this_property": ["Our DFT code, r²SCAN+rVV10 single point with Bader charges (20 atoms, 192 k-points): 35 s on 16 vCPUs (Intel Xeon)."]}}